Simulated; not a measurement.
{"formula": "YCuGa3", "space_group": "I-4m2", "property": "optical response and colour of a metal", "method": {"name": "r²SCAN", "program": "dft", "known_error": "In our tests on 21 metals, its reflectance near 633 nm missed the measured one by 4 percentage points in the median, but by 19 to 28 in copper, TiN and AuAl₂, and in an earlier test by 38 in VN."}, "notes": ["The spectrum is that of independent particles, without local fields or spin–orbit coupling. The free electrons' damping isn't calculated, but taken as 0.1 eV. The transitions between bands are smeared by 0.1 eV, and their lifetimes, which would smooth peaks and dips, are left out.", "A reflectance is a flat surface's at normal incidence, and the colour is that of its mirror reflection in daylight. They and ε are means over polarisations. The film is free-standing and has that mean ε, and the sunlight is AM1.5G. The sphere is far smaller than the wavelength, and a value for a range is a mean over photon energy. The dip is the lowest clear local minimum from 390 to 750 nm, and its place is only rough.", "r²SCAN puts the filled d bands of Cu too high, so any transitions from them begin too low, in a true metal by some tenths of an eV.", "The lowest plasmon is taken as the first energy at which ε₁ rises through zero with an ε₂ under 2, or under 5 if that zero is sharp. The strongest peak of energy loss can lie far higher. Over 8 eV ε₁ often grazes zero, so the plasmon can be many eV wide, and another zero could have counted. Its energy hasn't been tested against measurement."], "values": {"unscreened_plasma_energy_of_free_electrons_eV": 4.52, "least_unscreened_plasma_energy_over_polarisations_eV": 3.6, "polarisation_of_plasmon_and_onset": "across c", "lowest_plasmon_eV": 14.46, "interband_onset_eV": null, "reflectance_percent": {"450 nm": 52, "550 nm": 52, "633 nm": 54, "650 nm": 55}, "permittivity_at_633_nm": {"ε1": 0.62, "ε2": 22}, "dip_in_reflectance": {"wavelength_nm": 430, "reflectance_percent": 51}, "interband_ε2": {"0.5 eV": 40, "0.75 eV": 24, "1 eV": 26, "1.25 eV": 27, "1.5 eV": 28, "2 eV": 21, "3 eV": 20, "5 eV": 8.9}, "colour_CIELAB": {"L*": 78, "a*": 1, "b*": 0, "C*": 1}, "sunlight_absorbed_by_an_opaque_piece_percent": 43, "daylight_through_a_10_nm_film_percent": 22, "width_of_hyperbolic_range_eV": 0.0, "absorption_of_a_small_sphere_in_water_um2_per_um3": {"400 to 700 nm": 12, "700 to 1350 nm": 4.7}, "mean_interband_ε2_from_800_to_2500_nm": 27}, "structure": {"cell": {"a": 4.056, "c": 10.64}, "sites": [["Y", "2a", 0, 0, 0], ["Cu", "2c", 0, 0.5, 0.25], ["Ga", "2d", 0, 0.5, 0.75], ["Ga", "4e", 0, 0, 0.386]], "relaxed_in": "r²SCAN", "starting_structure": "a calculated one from the Materials Project"}, "ground_state": {"method": "r²SCAN", "program": "dft", "energy_above_hull_meV_per_atom": 11, "magnetic_order": "none"}, "notes_on_the_results": {"notes": ["The free electrons' plasma energy is 4.52 eV (4.9 across c and 3.6 along c). The plasmon is given for light polarised across c, where the crystal conducts best. That polarisation's ε₁ first rises through zero at 0.87 eV, but with an ε₂ of 26 that is too damped to count as a plasmon. The lowest zero that is sharp, or has little loss, is the plasmon at 14.46 eV.", "Up to 8 eV, the mean ε₂ of the transitions between bands has a local peak of 30 at 1.6 eV. For light polarised across c, the ε₂ of the transitions between bands is already over 1 at 0.3 eV, the lowest energy that is looked at, so no onset is given. A clear window, in which it stays under 1 just above the plasmon, is looked for only where the plasmon lies under 5 eV.", "At 633 nm, by axis, ε is 1.3 + 20i across c and −0.67 + 26i along c. Depending on the polarisation, it reflects 52% across c and 58% along c, a contrast of 6 points.", "The absorption of a small sphere of it in water has no strong, clear peak between 0.5 and 5 eV, but rises to 59 μm² per μm³ by 5 eV. The sphere's plasmon needs ε₁ near −3.5 and a small ε₂.", "From 1.86 eV to 3.10 eV, ε₁ is negative for one polarisation and positive for another, and that is the widest of several such stretches. But to count as hyperbolic it has to be larger in size than ε₂ in both, and no such range is 0.05 eV wide. Within that stretch it comes nearest at 2.56 eV, where ε is 2.2 + 22i across c and −1.8 + 19i along c.", "The remaining notes are on the crystal's structure and ground state.", "The crystal lies 11 meV per atom above another structure of this formula, one built by analogy with a form of SmCuGa₃, in space group I4mm."]}, "run_times": {"this_property": ["r²SCAN single point with independent-particle optics (5 atoms, 800 k-points, 400-point k-mesh for the optics, 67 bands, k·p interpolation between the k-points): 41 s on 4 vCPUs (AMD EPYC)."]}}